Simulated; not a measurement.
{"formula": "K2HgCdBr6", "space_group": "R3", "property": "refractive index and optical absorption", "method": {"name": "r²SCAN+rVV10 by independent particles, moved to HSE06's gap, without excitons, local fields, phonons or spin–orbit coupling", "program": "dft", "known_error": "In our tests on 54 crystals with direct gaps over 1.2 eV, it missed the refractive index measured below the gap by 3% on average, while Abbe numbers were about a quarter too high, and absorption near the edge was often only half the measured."}, "notes": ["If p, d or f levels of Hg form a band edge, spin–orbit coupling mixes them, which can brighten a weak or forbidden transition, though not one that parity forbids, and can shrink the spread between polarisations.", "The onsets share the error of HSE06's gap. In our tests on 31 oxides and halides of Zn, Cd, Ga, In, Ge, Sn or Sb, HSE06's gap was nearly always narrower than the measured one, by 0.55 eV on average.", "The remaining notes are on the crystal's structure and ground state.", "The gap of a halide in r²SCAN+rVV10 is typically 25 to 35% too narrow, by our tests."], "caution": "Some of these results are doubtful; see the notes after them.", "values": {"refractive_index_at_long_wavelengths": 2.02, "electronic_permittivity": 4.07, "refractive_index_at_589_nm": 2.19, "refractive_index_at_589_nm_by_polarisation": {"across c": 2.18, "along c": 2.22}, "birefringence_at_long_wavelengths": 0.015, "birefringence_at_589_nm": 0.036, "abbe_number": null, "onset_of_direct_absorption_at_1_per_μm_eV": 2.32, "onset_above_band_gap_eV": 0.55, "onset_of_direct_absorption_at_10_per_μm_eV": 2.92, "direct_absorption_at_589_nm_per_μm": 0.017, "efficiency_of_an_ideal_solar_cell_0.5_μm_thick_by_direct_absorption_percent": 11.6}, "structure": {"cell": {"a": 7.725, "c": 18.312}, "sites": [["K", "3a", 0, 0, 0], ["K", "3a", 0, 0, 0.4982], ["Hg", "3a", 0, 0, 0.235], ["Cd", "3a", 0, 0, 0.7342], ["Br", "9b", 0.0839, 0.7474, 0.8112], ["Br", "9b", 0.0868, 0.3433, 0.3116]], "relaxed_in": "r²SCAN+rVV10", "starting_structure": "a calculated one from the Alexandria database"}, "ground_state": {"method": "r²SCAN+rVV10", "program": "dft", "energy_above_hull_meV_per_atom": 52, "magnetic_order": "none"}, "notes_on_the_results": {"notes": ["Every transition is moved up by 0.49 eV, which makes the least direct gap 1.77 eV, as in HSE06. That is also its band gap.", "The transition across r²SCAN+rVV10's least direct gap, at Γ, is forbidden or nearly so: its Kane energy 2|p|²/m is under 0.01 eV. The first transition at that point whose mean Kane energy is 1 eV or more lies 0.51 eV higher.", "Direct absorption that is under 1 per μm, but can still matter in a thick piece, begins at the least direct gap of 1.77 eV.", "Some polarisation reaches 1 per μm at 2.28 eV, and at 2.55 eV all of them do, a spread of 0.27 eV. By axis, it is first reached at 2.55 eV across c and 2.28 eV along c.", "Up to 9 eV, the mean ε₂, smoothed by 0.1 eV, has peaks of 2.8 at 3.7 eV, 4.1 at 5.2 eV and 3.8 at 7.5 eV.", "Light of 589 nm lies above the direct gap, so the index there is the real part of a complex one, which we haven't tested and which can change fast with the wavelength. The mean index rises by 0.2354 from 656 to 486 nm, for an Abbe number of 5.1, which doesn't count, since the crystal absorbs at or near those wavelengths.", "Sunlight (AM1.5G) offers 20.4 mA/cm² above the band gap of 1.77 eV, of which a film 500 nm thick on a mirror, with no reflection at its front, absorbs 8.7. With only the radiative loss of a perfect absorber with that gap, a film's efficiency would be 11.6%.", "Spin–orbit coupling, which is left out, narrows the least direct gap by 0.06 eV, and may move the onsets by as much."]}, "run_times": {"this_property": ["HSE06 single point (10 atoms, 4×4×4 k-mesh): 31 s on 16 vCPUs (Intel Xeon).", "r²SCAN+rVV10 single point with independent-particle optics (10 atoms, 4×4×4 k-mesh, 106 bands, k·p interpolation between the k-points): 58 s on 4 vCPUs (Intel Xeon).", "r²SCAN+rVV10 single point with independent-particle optics (10 atoms, 4×4×4 k-mesh, 1 k-point for the optics, 17 empty bands): 35 s on 4 vCPUs (Intel Xeon).", "Together these used 14 vCPU-minutes."]}}